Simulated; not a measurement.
{"material": "amorphous SiO₂/largely crystalline HfO₂ with an oxide layer of 75% Dy and 25% Gd", "family": "dipole layers between amorphous silica and largely crystalline hafnia", "design": {"dopant": "Gd", "codopant": "Dy", "share": 75}, "added_cations_1e14_per_cm2": {"Dy": 5.44, "Gd": 1.81}, "method": "Learned potentials made this structure. NEP89 quenched the two films, and PET-MAD relaxed them, and then, with every mass set to 25 u, melted the middle of the stack at 5000 K, held it at 3200 K for 4.5 ps, cooled it to 1400 K in 9 ps and then to 100 K, and relaxed it. r²SCAN in VASP at 420 eV (PAW, Γ point, dipole correction) then relaxed it for up to 12 steps, towards 0.12 eV/Å. Atoms tagged 0 stayed where the potentials put them, and those tagged 2 moved as one body. A threshold shift is the vacuum step of a blank, which is the same stack with a layer of HfO₂, less this stack's. The learned potential is poor for open 4f shells, so it melted Y in place of Dy, and only the DFT relaxation tells the two apart. There Dy is trivalent, with its 4f electrons held in the core, so their levels are left out of the gap. The learned potential is poor for open 4f shells, so it melted Y in place of Gd, and only the DFT relaxation tells the two apart. There Gd is trivalent, with its 4f electrons held in the core, so their levels are left out of the gap. Our DFT code has no PAW file of Eu, Gd or Yb with 4f in the core, so VASP calculated these cells. The undoped ones are our DFT code's.", "check_against_measurements": "This method missed its check: for six elements, differences between mean shifts were 0.32 V off, where 0.25 was allowed and predicting no change gives 0.44. That supports a large change's direction, and not its size. The other quantities are unchecked. Measured with Dy alone, in other stacks: about −0.25 V from a 1 nm cap, of which an unknown share reached the interface (Van Elshocht et al., Journal of Vacuum Science and Technology B 27, 209, 2009). Measured with Gd alone, in other stacks: about −0.35 V from a cap of unknown dose, though +0.11 V without the gate's silicon overlayer (Caraveo-Frescas et al., Applied Physics Letters, 2012).", "limits": "There is no silicon channel, gate metal or fixed charge, and the layer was put at the interface by hand. The potentials have no explicit long-range electrostatics. PET-MAD's energies favour large dipoles more than r²SCAN's do, so it probably exaggerates differences between layers. The slab's free faces can set its gap. The melt's height is fixed by an assumed volume for each oxide, which the added thickness mostly repeats.", "note": "This is one small glass. Its step scatters from glass to glass by 0.6 to 1.2 V, depending on the layer, so only the mean of many is a prediction. A state's shares are of its weight inside VASP's PAW spheres, and another division would give other shares.", "caution": "Some of these results are doubtful; see the notes after them.", "zero_of_the_shifts": "The blank only adds HfO₂ to HfO₂, which should shift nothing, yet its vacuum step lies 0.26 ± 0.05 V from that of the stack with no layer, for an unknown cause. So the zero of these shifts is unsure by about that much, and those from the blank were mostly more negative than the measured ones.", "threshold_shift_of_all_cells_V": {"mean": -0.451, "standard_error": 0.075, "cells": 128, "mean_from_the_stack_with_no_layer": -0.186}, "r2SCAN": {"vacuum_step_hafnia_less_silica_eV": -0.274, "slab_gap_eV": 4.231, "highest_filled_state_shares": {"O": 0.94, "Si": 0.0, "Hf": 0.06, "Dy": 0.0, "Gd": 0.0}, "lowest_empty_state_shares": {"O": 0.44, "Si": 0.19, "Hf": 0.02, "Dy": 0.17, "Gd": 0.17}, "threshold_shift_V": -1.108, "largest_force_left_eV_per_angstrom": 0.717, "dopants": {"Dy": {"effective_coordination_number": 4.94, "oxygen_bond_angstrom": 2.244, "share_of_its_oxygens_on_Si": 0.52, "share_of_its_oxygens_on_Hf": 0.48}, "Gd": {"effective_coordination_number": 5.63, "oxygen_bond_angstrom": 2.293, "share_of_its_oxygens_on_Si": 0.33, "share_of_its_oxygens_on_Hf": 0.67}}, "Si_O_Si_bridges": 39, "oxygens_on_one_Si": 18, "O_O_bonds": 0}, "structure_from_the_learned_potentials": {"cell_angstrom": [10.5, 10.5, 29.0], "elements": "O O O O O O O O Si O Si O O O Si O Si O O Si O Si O O Si Si Si O O O Si O O O Si O Si O O O Si O O O O O O O O Si Si Si Si O Si O O O O Si O O Si O Si O Si O O O Si Si Hf O O Hf Hf O O O O Hf O O O O O Hf O Hf O O O O Hf O O Hf O Hf O Hf O O O O O O Hf O O O O Hf Hf Hf O Hf O O Hf O O O Hf O Hf O O O Hf Hf O O Hf O Hf O O O Hf O Hf O O Dy O Dy O O Dy O Gd O O Gd Dy O O Dy O O O Dy", "tags": "00101010110110110010100000011110010101010110100010100010111100111010101121212222121221211112112121121212221122221211212211212212212211211112121111111111111111111111", "positions_angstrom": [[5.346, 7.885, 5.527], [6.791, 5.822, 5.928], [10.255, 8.874, 10.679], [0.037, 2.566, 6.743], [3.877, 6.787, 12.116], [3.437, 4.273, 8.162], [10.03, 8.738, 18.05], [1.665, 0.792, 5.775], [3.371, 1.176, 16.118], [7.052, 2.337, 9.947], [1.586, 2.216, 6.537], [6.908, 4.758, 9.571], [7.478, 9.062, 12.395], [2.336, 8.826, 7.273], [7.412, 0.854, 9.548], [1.912, 3.072, 10.274], [7.77, 0.373, 6.376], [4.191, 5.452, 5.903], [0.741, 0.79, 10.947], [1.474, 7.513, 7.75], [5.715, 3.767, 11.728], [8.383, 5.905, 6.197], [7.542, 0.557, 7.971], [5.347, 9.317, 7.723], [9.937, 8.491, 5.987], [5.214, 8.133, 8.838], [2.143, 9.734, 5.912], [0.714, 6.722, 11.898], [6.402, 8.072, 10.002], [2.204, 8.77, 11.581], [6.34, 9.165, 11.242], [5.153, 6.782, 7.923], [8.458, 3.424, 8.062], [5.944, 5.948, 13.692], [2.932, 2.97, 8.977], [2.564, 1.393, 17.537], [5.375, 6.476, 6.326], [4.909, 9.131, 12.019], [8.534, 5.994, 7.822], [3.07, 2.438, 15.142], [9.028, 3.075, 6.564], [9.628, 10.402, 12.779], [9.639, 4.868, 10.012], [8.937, 9.77, 6.077], [9.224, 8.555, 14.521], [9.098, 7.178, 5.45], [3.725, 9.862, 5.471], [1.899, 6.135, 6.97], [8.824, 0.495, 10.226], [8.52, 4.809, 8.933], [3.726, 8.223, 11.394], [2.922, 4.879, 6.731], [5.168, 9.394, 6.095], [10.449, 7.977, 7.442], [0.187, 7.637, 19.066], [0.84, 8.941, 5.208], [3.902, 8.206, 9.773], [3.512, 4.782, 13.736], [6.315, 0.024, 10.388], [1.733, 1.911, 11.509], [6.382, 10.398, 5.662], [2.355, 1.893, 7.923], [1.006, 7.858, 10.841], [4.49, 2.819, 9.645], [9.946, 10.377, 11.14], [8.192, 1.866, 5.868], [5.961, 3.507, 10.145], [2.261, 3.598, 5.939], [1.467, 7.299, 9.371], [8.988, 4.465, 5.713], [8.37, 9.626, 13.654], [4.363, 6.184, 13.564], [4.026, 2.402, 23.367], [7.134, 9.343, 18.135], [2.737, 4.155, 23.737], [5.635, 3.822, 18.445], [1.36, 4.154, 22.267], [0.238, 9.405, 21.97], [8.018, 5.898, 21.776], [8.012, 9.399, 21.776], [3.935, 7.474, 19.884], [4.023, 9.402, 23.368], [5.13, 3.953, 16.576], [5.491, 5.903, 21.969], [5.177, 7.652, 23.788], [6.93, 3.985, 20.061], [2.764, 9.403, 21.784], [3.164, 8.261, 16.346], [3.551, 6.532, 17.553], [0.122, 4.383, 18.11], [0.92, 6.39, 18.313], [7.982, 7.651, 23.728], [7.014, 0.65, 20.075], [0.192, 0.829, 15.547], [1.36, 7.655, 22.269], [6.314, 5.872, 18.374], [2.732, 0.653, 23.739], [2.869, 9.407, 19.733], [1.41, 7.866, 20.146], [4.028, 5.902, 23.365], [9.336, 4.179, 19.726], [6.612, 4.154, 22.262], [5.018, 1.054, 16.436], [10.423, 7.655, 23.792], [5.179, 4.153, 23.79], [2.734, 7.655, 23.74], [7.11, 2.146, 17.875], [1.484, 4.197, 20.128], [9.271, 9.402, 23.36], [2.768, 5.906, 21.784], [0.241, 2.405, 21.971], [5.487, 9.405, 21.972], [4.673, 2.051, 19.04], [9.273, 2.404, 23.36], [5.456, 7.706, 18.607], [5.781, 0.403, 18.32], [5.174, 0.654, 23.791], [2.767, 2.605, 19.394], [7.981, 0.655, 23.725], [10.421, 0.654, 23.789], [6.867, 1.776, 15.576], [4.882, 8.925, 17.112], [7.984, 4.156, 23.738], [6.873, 7.684, 20.133], [6.604, 0.654, 22.259], [8.015, 2.412, 21.777], [8.333, 9.358, 19.693], [0.244, 5.906, 21.976], [10.426, 4.152, 23.791], [1.859, 0.726, 19.989], [1.358, 0.654, 22.267], [9.273, 5.902, 23.363], [7.61, 0.188, 14.607], [9.021, 5.825, 17.774], [6.607, 7.654, 22.259], [4.075, 4.392, 19.6], [2.749, 5.856, 19.44], [1.227, 8.045, 15.566], [9.498, 0.497, 19.515], [2.766, 2.4, 21.785], [8.012, 5.794, 19.583], [5.488, 2.405, 21.971], [8.464, 2.287, 19.544], [10.032, 2.474, 17.956], [8.213, 3.137, 15.252], [4.098, 2.786, 13.094], [2.189, 3.996, 17.863], [0.906, 9.775, 14.324], [4.74, 9.81, 19.525], [0.36, 4.809, 15.991], [9.964, 6.964, 16.072], [2.912, 10.238, 15.421], [7.195, 4.256, 13.389], [5.955, 2.5, 14.058], [1.09, 2.791, 12.72], [0.496, 0.42, 17.747], [3.243, 4.728, 16.021], [9.362, 4.376, 13.193], [9.376, 7.437, 20.005], [10.317, 3.03, 14.774], [3.114, 1.288, 11.948], [3.781, 7.021, 14.849], [2.125, 9.169, 17.924], [0.321, 4.69, 11.686]]}, "structure_after_r2SCAN": {"cell_angstrom": [10.5, 10.5, 29.0], "elements": "O O O O O O O O Si O Si O O O Si O Si O O Si O Si O O Si Si Si O O O Si O O O Si O Si O O O Si O O O O O O O O Si Si Si Si O Si O O O O Si O O Si O Si O Si O O O Si Si Hf O O Hf Hf O O O O Hf O O O O O Hf O Hf O O O O Hf O O Hf O Hf O Hf O O O O O O Hf O O O O Hf Hf Hf O Hf O O Hf O O O Hf O Hf O O O Hf Hf O O Hf O Hf O O O Hf O Hf O O Dy O Dy O O Dy O Gd O O Gd Dy O O Dy O O O Dy", "tags": "00101010110110110010100000011110010101010110100010100010111100111010101121212222121221211112112121121212221122221211212211212212212211211112121111111111111111111111", "positions_angstrom": [[5.346, 7.885, 5.527], [6.791, 5.822, 5.928], [10.342, 8.828, 10.428], [0.037, 2.566, 6.743], [3.935, 6.488, 11.685], [3.437, 4.273, 8.162], [10.455, 8.346, 17.68], [1.665, 0.792, 5.775], [3.749, 0.531, 15.532], [7.012, 2.304, 9.868], [1.586, 2.216, 6.537], [6.848, 4.767, 9.347], [7.556, 8.986, 12.278], [2.336, 8.826, 7.273], [7.275, 0.783, 9.542], [1.9, 3.094, 10.251], [7.77, 0.373, 6.376], [4.191, 5.452, 5.903], [0.558, 0.838, 10.439], [1.474, 7.513, 7.75], [5.755, 3.892, 11.502], [8.383, 5.905, 6.197], [7.542, 0.557, 7.971], [5.347, 9.317, 7.723], [9.937, 8.491, 5.987], [5.214, 8.133, 8.838], [2.143, 9.734, 5.912], [0.67, 6.738, 11.84], [6.416, 8.056, 9.962], [2.255, 8.63, 11.619], [6.341, 9.106, 11.238], [5.153, 6.782, 7.923], [8.458, 3.424, 8.062], [6.006, 5.715, 13.39], [2.932, 2.97, 8.977], [3.01, 0.784, 16.978], [5.375, 6.476, 6.326], [4.945, 8.896, 12.069], [8.534, 5.994, 7.822], [3.524, 1.827, 14.564], [9.028, 3.075, 6.564], [9.807, 10.235, 12.563], [9.453, 4.824, 10.205], [8.937, 9.77, 6.077], [9.475, 8.187, 14.09], [9.098, 7.178, 5.45], [3.725, 9.862, 5.471], [1.899, 6.135, 6.97], [8.605, 0.275, 10.249], [8.52, 4.809, 8.933], [3.774, 8.068, 11.324], [2.922, 4.879, 6.731], [5.168, 9.394, 6.095], [10.449, 7.977, 7.442], [0.651, 7.102, 18.468], [0.84, 8.941, 5.208], [3.885, 8.332, 9.712], [3.677, 4.205, 13.07], [6.131, 0.005, 10.414], [1.531, 1.792, 11.311], [6.382, 10.398, 5.662], [2.355, 1.893, 7.923], [1.038, 7.822, 10.764], [4.467, 2.758, 9.65], [9.937, 10.299, 10.923], [8.192, 1.866, 5.868], [5.975, 3.534, 9.971], [2.261, 3.598, 5.939], [1.546, 7.21, 9.346], [8.988, 4.465, 5.713], [8.604, 9.404, 13.49], [4.427, 5.684, 13.042], [4.491, 1.851, 22.731], [7.526, 8.779, 17.54], [3.202, 3.604, 23.101], [6.055, 3.338, 17.855], [1.826, 3.603, 21.631], [0.703, 8.853, 21.334], [8.483, 5.346, 21.14], [8.478, 8.848, 21.14], [4.399, 6.944, 19.233], [4.488, 8.851, 22.732], [5.646, 3.216, 15.886], [5.956, 5.352, 21.333], [5.642, 7.101, 23.152], [7.356, 3.459, 19.433], [3.229, 8.851, 21.148], [3.401, 7.615, 15.848], [3.926, 5.839, 16.975], [0.617, 3.851, 17.578], [1.37, 5.823, 17.765], [8.447, 7.1, 23.092], [7.426, 0.127, 19.461], [0.577, 0.27, 15.056], [1.825, 7.104, 21.633], [6.768, 5.325, 17.719], [3.197, 0.101, 23.103], [3.33, 8.833, 19.144], [1.881, 7.285, 19.564], [4.493, 5.351, 22.729], [9.78, 3.639, 19.132], [7.077, 3.602, 21.626], [5.382, 0.403, 15.874], [10.888, 7.104, 23.156], [5.644, 3.602, 23.154], [3.199, 7.104, 23.104], [7.492, 1.703, 17.309], [1.929, 3.639, 19.515], [9.736, 8.851, 22.724], [3.233, 5.355, 21.148], [0.706, 1.853, 21.335], [5.952, 8.853, 21.336], [5.128, 1.536, 18.44], [9.738, 1.852, 22.724], [5.916, 7.177, 17.945], [6.268, -0.09, 17.737], [5.639, 0.102, 23.156], [3.25, 2.02, 18.813], [8.446, 0.104, 23.089], [10.886, 0.102, 23.153], [6.956, 1.64, 15.101], [5.228, 8.156, 16.399], [8.449, 3.604, 23.102], [7.34, 7.126, 19.496], [7.069, 0.103, 21.624], [8.48, 1.86, 21.141], [8.782, 8.805, 19.07], [0.709, 5.354, 21.34], [10.891, 3.6, 23.155], [2.303, 0.157, 19.397], [1.823, 0.103, 21.631], [9.738, 5.35, 22.727], [7.957, -0.05, 14.526], [9.493, 5.247, 17.111], [7.072, 7.103, 21.623], [4.507, 3.858, 19.002], [3.193, 5.333, 18.868], [1.412, 7.467, 15.094], [9.863, 0.046, 18.916], [3.231, 1.849, 21.149], [8.482, 5.262, 18.932], [5.954, 1.853, 21.335], [8.857, 1.794, 18.936], [10.373, 2.02, 17.183], [8.441, 2.878, 14.74], [4.434, 2.259, 12.482], [2.643, 3.319, 17.299], [1.179, 9.148, 13.827], [5.167, 9.265, 18.802], [0.994, 4.138, 15.458], [10.25, 6.077, 15.11], [3.224, 9.591, 14.892], [7.408, 4.152, 13.071], [6.397, 2.064, 13.291], [0.706, 2.543, 12.494], [0.922, -0.092, 17.207], [3.507, 4.08, 15.432], [9.586, 4.866, 13.355], [9.827, 6.827, 19.382], [10.513, 2.316, 14.658], [2.83, 1.013, 11.733], [3.679, 6.297, 14.35], [2.48, 8.555, 17.404], [0.422, 4.661, 11.714]]}, "notes_on_the_results": {"known_limit": "Where our DFT code holds a lanthanide's 4f shell in the core, it uses pslibrary's PAW files with an added f projector. That projector was set by agreement with VASP, so a repeat in VASP isn't wholly independent. "}, "run_times": ["melt and quench of 2 cells with the learned potential PET-MAD, 64 runs (164 atoms): 3,601 to 6,739 s each on 4 vCPUs (AMD EPYC).", "r²SCAN relaxation in VASP, 128 runs (164 atoms): 1,107 to 6,938 s each on 16 vCPUs (AMD EPYC, Intel Xeon).", "HSE06 single point in VASP, 4 runs (164 atoms): 1,391 to 2,169 s each on 16 vCPUs (AMD EPYC, Intel Xeon)."]}